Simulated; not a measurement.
{"formula": "Cu4Se5S", "space_group": "Pmmn", "property": "Bader charges", "method": {"name": "r²SCAN, with Bader's analysis of the density", "program": "our DFT code", "known_error": "In our tests on over 100 crystals, our DFT code's and VASP's mean charges of an element differed by 0.01 e in the median, and by about 0.3 e at most, in perchlorates, where our DFT code's match a calculation with all the electrons."}, "notes": ["Sites are numbered by element in the order of the structure's list, and are given only where an element's atoms differ by 0.05 e or more.", "A Bader charge is not an oxidation state: in a salt it's usually smaller, and in an alloy it also counts how the atoms share the space.", "Our own script averages the atoms' charges, and gives any maximum of the density on a bond between two like atoms of a non-metal or metalloid to those atoms.", "Electrons between the atoms, as in an electride, count as an atom's unless the density has a maximum there."], "structure": {"origin_choice": 2, "cell": {"a": 7.567, "b": 8.054, "c": 6.335}, "sites": [["Cu", "4e", 0.25, 0.508, 0.0043], ["Cu", "4f", 0.5123, 0.25, 0.5827], ["Se", "2a", 0.25, 0.25, 0.7881], ["Se", "8g", 0.0013, 0.6034, 0.7601], ["S", "2b", 0.25, 0.75, 0.21]], "relaxed_in": "r²SCAN", "starting_structure": "a calculated one from the Alexandria database"}, "values": {"mean_charges_e": {"Cu": 0.54, "Se": -0.29, "S": -0.71}, "charges_of_unlike_sites_e": {"Cu1": 0.58, "Cu2": 0.51, "Se1": -0.52, "Se2": -0.24}, "mean_basin_volumes_Å3": {"Cu": 12.6, "Se": 24.2, "S": 21.5}}, "ground_state": {"method": "r²SCAN", "program": "our DFT code", "energy_above_hull_meV_per_atom": 71, "magnetic_order": "none"}, "run_times": {"this_property": ["Our DFT code, r²SCAN single point with Bader charges (20 atoms, 240 k-points): 32 s on 16 vCPUs (AMD EPYC)."]}}